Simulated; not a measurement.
{"formula": "C10H10Cl2N2O8", "space_group": "P2_1/c", "property": "refractive index and optical absorption", "method": {"name": "r²SCAN+rVV10 by independent particles, moved to HSE06's gap, without excitons, local fields, phonons or spin–orbit coupling", "program": "dft", "known_error": "In our tests on three crystals of molecules or rare-gas atoms the refractive index was 6 to 9% too high, partly because their relaxed cells are denser than the measured ones."}, "notes": ["Local fields, which are strong in a molecule or a molecular ion, would lower the index most along its bonds, and can halve the birefringence, though they hardly changed a carbonate's.", "The onsets rest on HSE06's gap, which is too narrow in such crystals, and leave out excitons, which lower a real edge and so take back much of that error, or reverse it. In our two tests, that gap lay 0.3 and 0.4 eV above the measured edge of absorption.", "Coordinates of k are in the reciprocal axes of the conventional cell.", "The remaining notes are on the crystal's structure and ground state.", "In a crystal of molecules, the gap in r²SCAN+rVV10 was typically 35 to 45% narrower than by G₀W₀ in our tests."], "structure": {"cell": {"a": 4.845, "b": 11.34, "c": 12.154, "beta": 107.64}, "sites": [["C", "4e", 0.0203, 0.0636, 0.4916], ["C", "4e", 0.0382, 0.7332, 0.4638], ["C", "4e", 0.0769, 0.6491, 0.9454], ["C", "4e", 0.159, 0.1019, 0.4125], ["C", "4e", 0.1884, 0.2208, 0.3959], ["H", "4e", 0.1044, 0.6623, 0.4178], ["H", "4e", 0.1115, 0.1131, 0.9424], ["H", "4e", 0.1793, 0.6261, 0.8807], ["H", "4e", 0.2418, 0.0416, 0.3615], ["H", "4e", 0.2882, 0.2556, 0.3342], ["O", "4e", 0.1832, 0.009, 0.8211], ["O", "4e", 0.3154, 0.5134, 0.5779], ["O", "4e", 0.4828, 0.5711, 0.774], ["O", "4e", 0.4974, 0.6305, 0.2773], ["N", "4e", 0.0892, 0.2011, 0.9571], ["Cl", "4e", 0.4724, 0.5097, 0.3114]], "relaxed_in": "r²SCAN+rVV10", "starting_structure": "a measured one from the Crystallography Open Database"}, "values": {"refractive_index_at_long_wavelengths": 1.74, "electronic_permittivity": 3.03, "refractive_index_at_589_nm": 1.78, "refractive_index_at_589_nm_by_polarisation": {"at 46° from a": 1.55, "at 28° from c": 1.85, "along b": 1.93}, "birefringence_at_long_wavelengths": 0.335, "birefringence_at_589_nm": 0.384, "abbe_number": 23, "onset_of_direct_absorption_at_1_per_μm_eV": 3.95, "onset_above_band_gap_eV": 0.06, "onset_of_direct_absorption_at_10_per_μm_eV": 4.21, "direct_absorption_at_589_nm_per_μm": 0, "efficiency_of_an_ideal_solar_cell_0.5_μm_thick_by_direct_absorption_percent": 0.1}, "ground_state": {"method": "r²SCAN+rVV10", "program": "dft", "energy_above_hull_meV_per_atom": 692, "magnetic_order": "none"}, "notes_on_the_results": {"notes": ["Every transition is moved up by 1.09 eV, which makes the least direct gap 3.89 eV, as in HSE06. That is also its band gap, to within 0.02 eV.", "The transition across r²SCAN+rVV10's least direct gap, at the zone-boundary point k = (0.5, 0, 0), is forbidden or nearly so: its Kane energy 2|p|²/m is under 0.01 eV. The first transition at that point whose mean Kane energy is 1 eV or more lies 0.58 eV higher.", "Some polarisation reaches 1 per μm at 3.93 eV, and at 4.07 eV all of them do, a spread of 0.14 eV. The first polarisation lies along b and the last nearly perpendicular to the bc plane, 90° apart.", "Up to 11 eV, the mean ε₂, smoothed by 0.1 eV, has peaks of 5.1 at 5.0 eV, 3.0 at 6.4 eV, 2.5 at 7.0 eV and 2.7 at 9.9 eV.", "The remaining notes are on the crystal's structure and ground state.", "Its volume ends 7% smaller than in the measured structure from which it began. The calculation leaves out thermal and zero-point expansion."]}, "run_times": {"this_property": ["HSE06 single point with band energies (64 atoms, 20 k-points, bands at 6 k-points): 24 s on 32 vCPUs (AMD EPYC).", "r²SCAN+rVV10 single point with independent-particle optics (64 atoms, 45 k-points, 276 bands, k·p interpolation between the k-points): 82 s on 16 vCPUs (Intel Xeon).", "r²SCAN+rVV10 single point with independent-particle optics (64 atoms, 45 k-points, 1 k-point for the optics, 90 empty bands): 47 s on 16 vCPUs (Intel Xeon).", "Together these used 47 vCPU-minutes."]}}